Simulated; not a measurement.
{"formula": "Tl2Ba2CaCu2O8", "space_group": "I4/mmm", "property": "the elastic constants, and the bulk, shear and Young's moduli, in HSE06+D3", "method": {"name": "small strains in HSE06, starting from the crystal as relaxed in HSE06+D3", "program": "dft", "run_in": "HSE06+D3", "as_run": ["The DFT code strained the relaxed crystal in HSE06+D3. Its stresses aren't corrected for its coarse k-mesh, since we make no such correction for a magnetic insulator."], "in_general": "The crystal is relaxed in HSE06, with D3 dispersion if its ground state is in HSE06+D3 or has layers, chains or molecules, and strained slightly along each independent direction, in its magnetic order. Each cell's atoms are relaxed on a coarse k-mesh, and r²SCAN's change of stress on a fine one corrects for that, except in magnetic, correlated or nearly gapless insulators. The moduli are Hill's means at 0 K. The DFT code relaxes the crystal and each strained cell's atoms, and gives the stresses. Our own scripts combine them and fit the constants."}, "notes": ["The DFT code strained the relaxed crystal in HSE06+D3. Its stresses aren't corrected for its coarse k-mesh, since we make no such correction for a magnetic insulator."], "values": {"bulk_modulus_in_HSE06+D3_in_GPa": 102, "shear_modulus_in_HSE06+D3_in_GPa": 55, "Young's_modulus_in_HSE06+D3_in_GPa": 140}, "structure": {"cell": {"a": 3.825, "c": 29.489}, "sites": [["Tl", "4e", 0, 0, 0.288], ["Ba", "4e", 0, 0, 0.1157], ["Ca", "2a", 0, 0, 0], ["Cu", "4e", 0, 0, 0.4492], ["O", "4e", 0, 0, 0.2198], ["O", "4e", 0, 0, 0.3544], ["O", "8g", 0, 0.5, 0.0521]], "relaxed_in": "HSE06+D3", "starting_structure": "a calculated one from the Materials Project"}, "notes_on_the_results": {"notes": ["Elastic constants in GPa (atoms relaxed under strains of about 1%, x along a and y in the plane of a and b, averaged over magnetic domains): C₁₁ = 198, C₁₂ = 82.1, C₁₃ = 54.3, C₃₃ = 156, C₄₄ = 42.7, C₆₆ = 75.7.", "A polycrystal, by Hill's mean: bulk modulus 102 GPa, shear modulus 54.9 GPa, Young's modulus 140 GPa, Poisson's ratio 0.27."]}, "run_times": {"this_calculation": ["HSE06+D3 relaxation in a fixed cell for the elastic constants, 7 runs (30 atoms, 20 k-points, spin-polarised): from 1.7 min to 4.6 min (both of those: 5 steps) on 16 vCPUs, summing to 16 min."]}}